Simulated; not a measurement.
{"formula": "SrCaFe2As2F2", "space_group": "P4mm", "property": "infrared spectrum", "method": {"name": "r²SCAN, from the harmonic vibrations at Γ and the Born charges, with those charges from Berry phases, and with the electronic permittivity in PBEsol+U (U = 3.5 eV on Fe)", "program": "dft", "known_error": "In our tests of r²SCAN on 200 measured infrared and Raman lines of 41 crystals, half of the frequencies were within 1.6% and nine in ten within 7%, soft ones worst, but no intensity was compared with a measurement; none of those tests was on a magnet."}, "notes": ["By symmetry, the optical modes are 2B1, seen in Raman spectra alone; and 5A1 + 7E, seen in both Raman and infrared spectra.", "Only a few kinds of bond are examined in naming a mode's motion, so it may also stretch others.", "The magnetic order has less symmetry than the atoms, and the modes are averaged over its domains, so any splitting that it causes is left out.", "The lines are at their harmonic, transverse frequencies. Stability away from Γ wasn't calculated. Intensities are areas, averaged over directions and for a mole of the formula as it's written. A relative one has the largest as 100, and is null where symmetry forbids the line. Brackets give the direction of the field that is absorbed. Only the main shares of the kinetic energy are given.", "The remaining notes are on the crystal's structure and ground state.", "In square sheets of Fe in tetrahedra, r²SCAN gives moments that are too large, and often a gap. Real crystals with such sheets are mostly metals, with smaller moments or, as in FeSe and LiFeAs, no magnetic order.", "r²SCAN can choose the wrong magnetic order, or give one to a crystal that really has none."], "caution": "Some of these results are doubtful; see the notes after them.", "values": {"infrared_active_lines": 12, "strongest_line_cm-1": 245, "its_intensity_km_per_mol": 844, "total_intensity_km_per_mol": 2184, "highest_polar_longitudinal_frequency_cm-1": 398, "lines": [{"frequency_cm-1": 88, "symmetry": "E (⊥ c)", "relative_intensity": 12, "raman_active": true, "kinetic_energy": "Sr 34%, Fe 21%, As 19%"}, {"frequency_cm-1": 113, "symmetry": "A1 (∥ c)", "relative_intensity": 17, "raman_active": true, "kinetic_energy": "Sr 43%, As 23%, Ca 15%"}, {"frequency_cm-1": 114, "symmetry": "E (⊥ c)", "relative_intensity": 0, "raman_active": true, "kinetic_energy": "As 56%, Fe 27%"}, {"frequency_cm-1": 144, "symmetry": "E (⊥ c)", "relative_intensity": 0, "raman_active": true, "kinetic_energy": "Ca 43%, Sr 35%"}, {"frequency_cm-1": 174, "symmetry": "A1 (∥ c)", "relative_intensity": 0, "raman_active": true, "kinetic_energy": "As 81%"}, {"frequency_cm-1": 202, "symmetry": "B1", "relative_intensity": null, "raman_active": true, "kinetic_energy": "Fe 99%", "motion": "stretches Fe–As"}, {"frequency_cm-1": 229, "symmetry": "A1 (∥ c)", "relative_intensity": 0, "raman_active": true, "kinetic_energy": "Ca 46%, Sr 29%, As 18%"}, {"frequency_cm-1": 231, "symmetry": "E (⊥ c)", "relative_intensity": 14, "raman_active": true, "kinetic_energy": "Fe 52%, As 47%", "motion": "stretches Fe–As"}, {"frequency_cm-1": 236, "symmetry": "B1", "relative_intensity": null, "raman_active": true, "kinetic_energy": "F 99%"}, {"frequency_cm-1": 245, "symmetry": "E (⊥ c)", "relative_intensity": 100, "raman_active": true, "kinetic_energy": "F 70%, Ca 22%", "motion": "stretches Ca–F"}, {"frequency_cm-1": 254, "symmetry": "A1 (∥ c)", "relative_intensity": 32, "raman_active": true, "kinetic_energy": "Fe 52%, As 29%, F 15%", "motion": "stretches Fe–As"}, {"frequency_cm-1": 255, "symmetry": "E (⊥ c)", "relative_intensity": 2, "raman_active": true, "kinetic_energy": "Fe 64%, As 34%", "motion": "stretches Fe–As"}, {"frequency_cm-1": 302, "symmetry": "A1 (∥ c)", "relative_intensity": 80, "raman_active": true, "kinetic_energy": "F 64%", "motion": "stretches Ca–F"}, {"frequency_cm-1": 318, "symmetry": "E (⊥ c)", "relative_intensity": 0, "raman_active": true, "kinetic_energy": "F 97%"}]}, "structure": {"cell": {"a": 3.978, "c": 8.791}, "sites": [["Sr", "1a", 0, 0, 0], ["Ca", "1b", 0.5, 0.5, 0.3082], ["Fe", "2c", 0.5, 0, 0.6487], ["As", "1a", 0, 0, 0.488], ["As", "1b", 0.5, 0.5, 0.811], ["F", "2c", 0.5, 0, 0.1664]], "relaxed_in": "r²SCAN", "starting_structure": "a calculated one from the Open Quantum Materials Database"}, "ground_state": {"method": "r²SCAN", "program": "dft", "energy_above_hull_meV_per_atom": 4, "magnetic_order": "antiferromagnetic"}, "notes_on_the_results": {"notes": ["For one entry of the Born tensor of the site Fe, r²SCAN gives 0.54 e and HSE06 gives −12.81 e. So large a difference is rare in our runs, and either calculation's Born charges may be far off, as may any figure that rests on them.", "HSE06 gave no electronic permittivity. The response to a field didn't converge with the k-points of our usual mesh, and no finer one was run. So PBEsol stood in for HSE06, with a U of 3.5 eV on Fe. In our tests PBEsol+U's value was 8 to 34% above HSE06's in seven magnets, and 81% in one with a narrow gap, so it doesn't compare well with another crystal's in HSE06.", "The second strongest line, at 302 cm⁻¹, is 80% as strong as the strongest, so a small error could make them change places.", "The Born charges, as means over directions and each element's atoms, are 2.91 for Sr, 2.96 for Ca, 0.41 for Fe, −1.63 for As and −1.72 for F. A line's dipole needn't follow from the mean Born charges, since their principal values run from 0.03 to 0.67 for Fe, from −1.94 to −0.98 for As and from −2.49 to −1.31 for F.", "The remaining notes are on the crystal's structure and ground state.", "In its magnetic order, a distortion strains the crystal by up to 1.5%, which is averaged out in the structure that is given."]}, "run_times": {"this_property": ["r²SCAN finite-difference Γ-point phonons with their ground state (16 atoms, 147 k-points, spin-polarised): 6.8 min on 16 vCPUs (AMD EPYC).", "r²SCAN single point with Berry-phase polarisation, 19 runs (16 atoms, 7×7×7 k-mesh, spin-polarised): 24 s to 1.7 min each on 16 vCPUs (AMD EPYC), summing to 23 min.", "HSE06 single point (16 atoms, 32 k-points, spin-polarised): 49 s on 16 vCPUs (AMD EPYC).", "HSE06 DFPT permittivity and Born charges with their ground state (16 atoms, 32 k-points, spin-polarised): 73 min on 32 vCPUs (AMD EPYC).", "PBEsol+U single point, 5 runs (16 atoms, spin-polarised): from 15 s (32 k-points) to 28 s (147 k-points) on 4 vCPUs (AMD EPYC), summing to 1.8 min.", "PBEsol+U search for the lowest filling of the orbitals (16 atoms, 9 k-points, spin-polarised, light settings): 28 s on 4 vCPUs (AMD EPYC).", "PBEsol+U single point with band energies, 3 runs (16 atoms, 147 k-points, spin-polarised): from 18 s (bands at 45 k-points) to 48 s (bands at 95 k-points) on 16 vCPUs (AMD EPYC), summing to 93 s.", "PBEsol+U DFPT permittivity and Born charges with their ground state (16 atoms, 147 k-points, 392-point k-mesh for the density and further k-points of its own for the field's response, spin-polarised): 3.4 min on 32 vCPUs (AMD EPYC).", "Together these used 50 vCPU-hours."]}}